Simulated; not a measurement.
{"formula": "Mg4ZnSe5", "space_group": "R3m", "property": "surface energy and band edges", "of": {"face": "(1 1 -2 0)", "termination": "Mg4ZnSe5, with Mg4ZnSe5 at 2.07 Å beneath it as cut"}, "method": {"name": "r²SCAN+rVV10 on a slab, with HSE06 for the band edges that are marked so", "program": "dft", "known_error": "In our tests on ten faces, ionisation energies were on average 0.4 eV off in HSE06 and 0.8 in r²SCAN, and up to 1.1 and 1.7 too low (MgO), and seven faces' affinities 0.3 and 0.4 eV off on average, and up to 0.9 and 1.2; the surface energy is untested."}, "notes": ["The cut breaks 6.6 Mg–Se (2.55 Å) and 1.6 Zn–Se (2.51 Å) bonds per nm², for the two new faces together.", "The slab is bare and stoichiometric. A learned potential (PET-OMat) chose its cut and starting positions, from which r²SCAN+rVV10 relaxed it, with its middle held. A reconstruction may have been missed.", "The remaining notes are on the crystal's structure and ground state.", "The gap in r²SCAN+rVV10 is typically 20 to 30% too narrow, by our tests."], "structure": {"cell": {"a": 4.146, "c": 50.966}, "sites": [["Mg", "3a", 0, 0, 0], ["Mg", "3a", 0, 0, 0.1979], ["Mg", "3a", 0, 0, 0.4011], ["Mg", "3a", 0, 0, 0.5989], ["Zn", "3a", 0, 0, 0.7994], ["Se", "3a", 0, 0, 0.1475], ["Se", "3a", 0, 0, 0.3508], ["Se", "3a", 0, 0, 0.5486], ["Se", "3a", 0, 0, 0.7514], ["Se", "3a", 0, 0, 0.9497]], "relaxed_in": "r²SCAN+rVV10", "starting_structure": "a calculated one from the Alexandria database", "slab": {"atoms": 80, "thickness_A": 16.6, "surface_cell": {"a": 7.18, "b": 17.16, "gamma": 82.0}}}, "values": {"surface_energy_J_per_m2": 0.6, "ionisation_energy_eV": 6.28, "electron_affinity_eV": 3.74, "ionisation_energy_hse06_eV": 6.61, "electron_affinity_hse06_eV": 3.56, "gap_at_face_eV": 2.54, "tensile_surface_stress_averaged_over_directions_N_per_m": 0.2, "outer_atoms_move_out_from_slab_middle_A": {"Mg": {"least": -0.41, "greatest": -0.3}, "Se": {"least": -0.08, "greatest": 0.23}, "Zn": -0.67}}, "ground_state": {"method": "r²SCAN+rVV10", "program": "dft", "energy_above_hull_meV_per_atom": 30, "magnetic_order": "none"}, "run_times": {"this_property": ["The learned potential PET-OMat, first guess at the structure, which DFT may not use (10 atoms): 8 s on 4 vCPUs (Intel Xeon).", "The learned potential PET-OMat, screening and relaxations of candidate slabs, 4 runs (at most 128 atoms): from 65 s (1 face) to 3.7 min (14 faces) on 16 vCPUs, summing to 8.9 min.", "r²SCAN+rVV10 relaxation in a fixed cell (50 atoms, 3 k-points, cell with vacuum, 4 steps): 3.8 min on 4 vCPUs (Intel Xeon Platinum 8175M).", "r²SCAN+rVV10 single point, 3 runs: from 10 s (10 atoms, 60 k-points) to 3.4 min (50 atoms, 6 k-points, cell with vacuum) on 4 vCPUs, summing to 4.1 min.", "r²SCAN+rVV10 relaxation in a fixed cell, 3 runs (cell with vacuum, 4 steps): from 27 s (80 atoms, 3 k-points) to 71 s (80 atoms, 4 k-points) on 16 vCPUs (AMD EPYC), summing to 2.4 min.", "r²SCAN+rVV10 single point, 16 runs: from 18 s (50 atoms, 2 k-points, cell with vacuum) to 4.1 min (50 atoms, 56 k-points, cell with vacuum) on 16 vCPUs (AMD EPYC), summing to 23 min.", "r²SCAN+rVV10 single point, 2 runs (10 atoms, 70 k-points): 20 to 22 s each on 4 vCPUs (AMD EPYC).", "r²SCAN+rVV10 single point with band energies, 2 runs (80 atoms, cell with vacuum): 2.8 min (6 k-points, bands at 17 k-points) and 3.1 min (5 k-points, bands at 15 k-points) on 16 vCPUs (AMD EPYC).", "r²SCAN+rVV10 single point with band energies, 2 runs (10 atoms, bands at 1 k-point): 8 s (25 k-points) and 9 s (49 k-points) on 4 vCPUs (AMD EPYC).", "HSE06 single point (10 atoms, 49 k-points): 16 s on 16 vCPUs (AMD EPYC).", "HSE06 single point, 2 runs (50 atoms, cell with vacuum): 85 s (2 k-points) and 2.3 min (3 k-points) on 16 vCPUs (AMD EPYC).", "Together these used 12 vCPU-hours.", "These runs were for 6 cuts of its faces together."]}}